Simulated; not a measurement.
{"formula": "MnFeAs", "space_group": "P4/nmm", "property": "optical response and colour of a metal", "method": {"name": "r²SCAN", "program": "dft", "known_error": "In our tests on 21 metals, its reflectance near 633 nm missed the measured one by 4 percentage points in the median, but by 19 to 28 in copper, TiN and AuAl₂, and in an earlier test by 38 in VN."}, "notes": ["The spectrum is that of independent particles, without local fields or spin–orbit coupling. The free electrons' damping isn't calculated, but taken as 0.1 eV. The transitions between bands are smeared by 0.1 eV, and their lifetimes, which would smooth peaks and dips, are left out.", "A reflectance is a flat surface's at normal incidence, and the colour is that of its mirror reflection in daylight. They and ε are means over polarisations. The film is free-standing and has that mean ε, and the sunlight is AM1.5G. The sphere is far smaller than the wavelength, and a value for a range is a mean over photon energy.", "These are the figures of the magnetic order that is given, and can change much with that order. The plasma energy and colour can be far off if the moments are false. Its magnetic order, with its orbitals, has less symmetry than the structure, and so adds to any difference between polarisations. Domains, or warmth, would average that part out.", "The lowest plasmon is taken as the first energy at which ε₁ rises through zero with an ε₂ under 2, or under 5 if that zero is sharp. The strongest peak of energy loss can lie far higher. Over 8 eV ε₁ often grazes zero, so the plasmon can be many eV wide, and another zero could have counted. Its energy hasn't been tested against measurement.", "The remaining notes are on the crystal's structure and ground state.", "r²SCAN puts the magnetic metals Cr, Fe and Co too low in energy beside many of their compounds, so one that has been made can seem unstable, most of all where that element is among its competing phases.", "A non-collinear magnetic order, of which none was calculated, may be lower.", "In square sheets of Fe in tetrahedra, r²SCAN gives moments that are too large, and often a gap. Real crystals with such sheets are mostly metals, with smaller moments or, as in FeSe and LiFeAs, no magnetic order.", "r²SCAN can give a metal moments that are too large, or that the real one lacks, and can choose the wrong order.", "r²SCAN's large moments on Mn made several metals' volumes over 5% too large in our tests."], "caution": "The crystal's structure or ground state is in some doubt; see the notes after the results.", "values": {"unscreened_plasma_energy_of_free_electrons_eV": 2.56, "least_unscreened_plasma_energy_over_polarisations_eV": 1.59, "polarisation_of_plasmon_and_onset": "across c", "lowest_plasmon_eV": 18.26, "interband_onset_eV": null, "reflectance_percent": {"450 nm": 46, "550 nm": 51, "633 nm": 53, "650 nm": 53}, "permittivity_at_633_nm": {"ε1": 3.6, "ε2": 22}, "interband_ε2": {"0.5 eV": 17, "0.75 eV": 26, "1 eV": 26, "1.25 eV": 26, "1.5 eV": 27, "2 eV": 22, "3 eV": 11, "5 eV": 8.5}, "colour_CIELAB": {"L*": 77, "a*": 0, "b*": 5, "C*": 5}, "sunlight_absorbed_by_an_opaque_piece_percent": 48, "daylight_through_a_10_nm_film_percent": 24, "width_of_hyperbolic_range_eV": 0.0, "absorption_of_a_small_sphere_in_water_um2_per_um3": {"400 to 700 nm": 16, "700 to 1350 nm": 4.3}, "mean_interband_ε2_from_800_to_2500_nm": 25}, "structure": {"origin_choice": 2, "cell": {"a": 3.693, "c": 6.436}, "sites": [["Mn", "2c", 0.25, 0.25, 0.3436], ["Fe", "2a", 0.75, 0.25, 0], ["As", "2c", 0.25, 0.25, 0.7325]], "relaxed_in": "r²SCAN", "starting_structure": "a calculated one from the Materials Project"}, "ground_state": {"method": "r²SCAN", "program": "dft", "energy_above_hull_meV_per_atom": 4, "magnetic_order": "ferrimagnetic", "kind_of_order_is_decided_in_this_method": false}, "notes_on_the_results": {"notes": ["The free electrons' plasma energy is 2.56 eV (2.9 across c and 1.6 along c). The plasmon is given for light polarised across c, where the crystal conducts best. That polarisation's ε₁ first rises through zero at 0.50 eV, but with an ε₂ of 29 that is too damped to count as a plasmon. The lowest zero that is sharp, or has little loss, is the plasmon at 18.26 eV.", "Up to 8 eV, the mean ε₂ of the transitions between bands has local peaks of 29 at 1.4 eV and 10 at 6.2 eV. For light polarised across c, the ε₂ of the transitions between bands is already over 1 at 0.3 eV, the lowest energy that is looked at, so no onset is given. A clear window, in which it stays under 1 just above the plasmon, is looked for only where the plasmon lies under 5 eV.", "At 633 nm, depending on the polarisation, it reflects 52% across c and 55% along c, a contrast of 3 points.", "The absorption of a small sphere of it in water has no strong, clear peak between 0.5 and 5 eV, but rises to 43 μm² per μm³ by 5 eV. The sphere's plasmon needs ε₁ near −3.5 and a small ε₂.", "From 2.10 eV to 2.67 eV, ε₁ is negative for one polarisation and positive for another, and that is the widest of several such stretches. But to count as hyperbolic it has to be larger in size than ε₂ in both, and no such range is 0.05 eV wide. Within that stretch it comes nearest at 2.41 eV, where ε is 0.74 + 16i across c and −0.77 + 17i along c.", "The remaining notes are on the crystal's structure and ground state.", "The magnetic order is undecided, since the lowest states are too close to rank with confidence.", "In its magnetic order, a distortion shifts atoms by up to 0.02 Å, which is averaged out in the structure that is given."]}, "run_times": {"this_property": ["r²SCAN single point with independent-particle optics (6 atoms, 1,024 k-points, 48 empty bands, spin-polarised): 13 min on 4 vCPUs (AMD EPYC)."]}}